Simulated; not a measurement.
{"formula": "MnCrO4", "space_group": "Cmcm", "property": "band gap", "method": {"name": "HSE06, without phonons or spin–orbit coupling", "program": "dft", "known_error": "In our tests on 44 magnetic insulators of 3d metals, HSE06 missed the measured gap, mostly an edge of absorption, by 0.7 eV on average, and was usually too wide."}, "notes": ["Coordinates of k are in the reciprocal axes of the conventional cell.", "The remaining notes are on the crystal's structure and ground state.", "A real form can lie above another if it is made at high pressure or temperature. DFT can also misrank two forms, as r²SCAN puts rutile above anatase, and hcp Co above bcc.", "r²SCAN+U can choose the wrong magnetic order, or give one to a crystal that really has none."], "caution": "The crystal's structure or ground state is in some doubt; see the notes after the results.", "structure": {"cell": {"a": 5.571, "b": 8.365, "c": 6.518}, "sites": [["Mn", "4a", 0, 0, 0], ["Cr", "4c", 0, 0.3584, 0.25], ["O", "8f", 0, 0.2457, 0.0475], ["O", "8g", 0.2502, 0.4713, 0.25]], "relaxed_in": "r²SCAN+U (U = 1.7 eV on Mn and 1 eV on Cr)", "starting_structure": "a measured one from the Crystallography Open Database"}, "values": {"band_gap_eV": 1.41, "gap_type": "direct", "valence_top_at": "zone-boundary point k = (0, 1, 0)", "conduction_bottom_at": "zone-boundary point k = (0, 1, 0)", "least_direct_gap_eV": 1.41, "sizes_of_the_largest_moments_within_atomic_spheres_μB": {"Mn": 4.09, "Cr": 0.28}}, "ground_state": {"method": "r²SCAN+U", "program": "dft", "energy_above_hull_meV_per_atom": 68, "band_gap_eV": 0.65, "magnetic_order": "ferromagnetic"}, "notes_on_the_results": {"notes": ["Both edges belong to the majority spin.", "The remaining notes are on the crystal's structure and ground state.", "Another structure of this formula, one built by analogy with a form of MnMoO₄, in space group P2/c, lies 22 meV per atom below the crystal."]}, "run_times": {"this_property": ["HSE06 single point (12 atoms, 48 k-points, spin-polarised): 32 s on 16 vCPUs (AMD EPYC)."]}}